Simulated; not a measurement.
{"material": "amorphous B₆₅La₂₃Si₁₂ oxynitride with 10% N", "family": "silicate glasses and oxynitrides", "design": {"base": "B", "second": "Si", "second_percent": 12, "third": "La", "third_percent": 23, "fourth": null, "fourth_percent": 0, "nitrogen": 10}, "nominal_atomic_percent": {"B": 26.15, "La": 9.25, "N": 5.98, "O": 53.79, "Si": 4.83}, "method": "One cell of this glass, which learned potentials quenched from the melt and DFT then relaxed. One cell's values scatter about the glass's. Springs kept the hot anions from pairing. So fast a quench leaves more disorder than a real glass has, and the composition may really crystallise or unmix. VASP then calculated the cells in r²SCAN+rVV10 at one k-point, without spin. A cell counts as relaxed if no force is over 0.15 eV/Å. A learned potential proposes how the ions follow a strain or a field, and directions in which it slides are pinned. That can leave one cell's modulus a fifth too high. The moduli are Voigt's averages, an upper bound. Neighbours are counted within 1.32 times the cation's usual distance to its three nearest anions, and their means are over the cations. The mean bond length averages each kind of bond's median. The formation energy is from the elements' crystals and molecules, whose runs had their own cutoff and k-meshes, with no correction. The electrons' responses are plain r²SCAN's. The spectrum is of independent electrons on a finer mesh, with the empty bands raised by HSE06's shift. Tauc's line is fitted where α is 30,000 to 200,000 per cm, and no gap is given where it ends well below the cells' lowest transitions. The index is at 633 nm, from ε∞ in a finite field, with that spectrum's dispersion.", "check_against_measurements": {"summary": "Against measurements on dense films and bulk glasses of oxides and oxynitrides, this method's mean error, and its root-mean-square error in a change, were: density 1% low and 5% (45 cases); Young's modulus 18% low and 21% (29 cases); index 1% high and 3% (34 cases); dielectric constant κ 3% low and 37% (76 cases); Tauc gap 13% low and 23% (31 cases, and 1 with no value). Over amorphous materials of all sorts, they were 1% high and 2% for 50 bond lengths, and 1% high and 13% for 53 coordination numbers. No formation energy or thermal conductivity was compared.", "properties": {"density": {"bar": "met", "least_change_taken_as_resolved": "12%"}, "Young's modulus": {"bar": "missed, with an error in a change of 21% (23% among films), against a bar of 11% and 64% for predicting no change", "least_change_taken_as_resolved": "26%"}, "refractive index": {"bar": "missed, with an error in a change of 4.1% among films, against a bar of 3.5% and 19% for predicting no change", "least_change_taken_as_resolved": "7%"}, "dielectric constant κ": {"bar": "missed, with an error in a change of 37% (45% among films), against a bar of 15% and 90% for predicting no change", "least_change_taken_as_resolved": "57%"}, "Tauc gap": {"bar": "missed, with an error in a change of 23%, against a bar of 9% and 39% for predicting no change", "least_change_taken_as_resolved": "26%"}, "mean bond length": {"bar": "missed, with an error in a change of 2.7% among films, against a bar of 2% and 22% for predicting no change", "least_change_taken_as_resolved": "4%"}, "mean coordination number": {"bar": "missed, with an error in a change of 13% (15% among films), against a bar of 10% and 69% for predicting no change", "least_change_taken_as_resolved": "17%"}}}, "atoms_in_the_cell": {"B": 27, "La": 9, "N": 6, "O": 55, "Si": 5}, "density_g_per_cm3": 3.451, "youngs_modulus_gpa": 67.066, "mean_coordination": 4.22, "mean_bond_length_angstrom": 1.881, "formation_energy_ev_per_atom": -2.707, "static_dielectric_constant": 8.102, "refractive_index": 1.71, "tauc_gap_ev": 5.765, "bulk_modulus_gpa": 53.259, "shear_modulus_gpa": 25.992, "electronic_dielectric_constant": 2.874, "hse06_gap_between_levels_at_gamma_ev": 5.376, "failures": [], "structure_from_the_learned_potential": {"cubic_cell_side_angstrom": 10.839, "positions_angstrom": {"B": [[0.828, 1.537, 7.543], [6.811, 3.58, 0.191], [1.137, 4.814, 9.857], [9.818, 10.206, 10.688], [1.74, 2.598, 0.041], [1.329, 6.955, 3.162], [5.407, 3.218, 9.019], [7.62, 0.541, 6.579], [7.318, 5.358, 5.667], [5.258, 10.141, 7.123], [5.404, 6.814, 4.946], [7.874, 9.876, 9.533], [1.489, 8.44, 9.627], [6.681, 2.845, 5.686], [8.978, 2.647, 9.373], [0.976, 0.85, 4.022], [1.402, 6.632, 7.892], [8.959, 8.187, 1.448], [9.115, 4.128, 4.302], [4.989, 5.824, 8.383], [9.518, 0.467, 8.228], [0.586, 7.187, 5.502], [7.417, 9.319, 2.919], [0.883, 9.071, 3.94], [10.788, 2.567, 5.536], [8.426, 5.025, 9.891], [4.384, 3.37, 4.41]], "La": [[7.039, 5.368, 2.339], [3.441, 8.27, 6.379], [7.302, 1.507, 2.986], [2.865, 3.878, 7.58], [2.395, 10.407, 1.528], [9.782, 5.089, 6.988], [8.091, 8.451, 6.196], [3.583, 0.429, 9.067], [1.927, 3.869, 3.236]], "N": [[1.035, 5.49, 8.57], [1.863, 3.618, 9.928], [9.225, 10.343, 9.411], [7.511, 4.834, 0.057], [10.367, 3.719, 4.863], [4.941, 9.223, 8.21]], "O": [[8.292, 3.505, 3.438], [0.098, 0.545, 8.07], [1.911, 1.502, 3.33], [6.329, 2.851, 9.941], [7.706, 9.835, 4.097], [0.475, 5.372, 0.14], [8.001, 8.124, 2.445], [7.459, 1.673, 5.81], [4.204, 3.636, 3.104], [0.717, 2.628, 1.098], [6.58, 10.539, 6.883], [0.877, 8.226, 2.838], [0.215, 1.3, 5.047], [5.607, 2.742, 4.836], [6.99, 10.562, 10.338], [9.552, 6.981, 1.198], [6.556, 3.103, 1.439], [3.327, 3.577, 5.26], [4.099, 6.815, 4.393], [4.941, 4.533, 8.9], [9.283, 2.354, 10.665], [9.419, 1.323, 2.251], [8.841, 10.827, 6.931], [5.681, 8.432, 10.793], [4.082, 6.144, 7.443], [2.507, 1.486, 0.071], [8.883, 1.77, 8.377], [1.493, 6.547, 6.481], [10.81, 0.205, 0.354], [1.803, 7.89, 8.374], [7.659, 6.218, 6.723], [6.569, 10.008, 2.041], [5.785, 7.932, 5.574], [0.764, 10.365, 3.598], [7.487, 8.726, 8.871], [7.189, 3.974, 6.209], [0.357, 7.945, 10.25], [5.09, 6.467, 2.015], [0.233, 2.695, 6.911], [6.165, 5.682, 4.807], [8.569, 5.359, 4.742], [4.765, 2.324, 8.246], [2.383, 6.385, 2.473], [3.617, 8.731, 2.6], [8.831, 3.989, 9.012], [2.159, 1.565, 7.608], [4.205, 10.528, 6.397], [2.215, 9.421, 10.14], [1.132, 8.581, 5.181], [9.174, 6.201, 9.595], [4.558, 10.792, 0.542], [9.217, 9.337, 0.788], [5.874, 6.677, 8.944], [0.834, 6.333, 4.25], [10.131, 7.286, 5.998]], "Si": [[5.88, 9.929, 0.543], [10.234, 1.664, 0.944], [10.35, 6.629, 10.647], [3.89, 7.17, 2.752], [5.909, 8.256, 9.18]]}}, "structure_relaxed_by_dft": {"cubic_cell_side_angstrom": 10.839, "positions_angstrom": {"B": [[0.829, 1.557, 7.51], [6.82, 3.407, 0.192], [1.173, 4.828, 9.828], [9.847, 10.2, 10.694], [1.8, 2.629, 10.833], [1.252, 7.034, 3.122], [5.448, 3.141, 8.95], [7.616, 0.52, 6.589], [7.276, 5.353, 5.701], [5.265, 10.117, 7.15], [5.348, 6.802, 4.964], [7.906, 9.86, 9.527], [1.464, 8.423, 9.602], [6.686, 2.836, 5.692], [8.981, 2.622, 9.377], [0.987, 0.938, 4.021], [1.407, 6.619, 7.857], [9.007, 8.183, 1.48], [9.066, 4.16, 4.311], [5.039, 5.798, 8.339], [9.535, 0.446, 8.226], [0.563, 7.198, 5.487], [7.426, 9.29, 2.911], [0.885, 9.131, 3.949], [10.765, 2.624, 5.53], [8.38, 4.968, 9.983], [4.447, 3.459, 4.391]], "La": [[6.633, 5.094, 2.391], [3.424, 8.294, 6.374], [7.455, 1.397, 3.045], [2.909, 3.868, 7.536], [2.404, 10.463, 1.525], [9.74, 5.08, 7.015], [8.074, 8.432, 6.183], [3.541, 0.379, 9.038], [1.96, 3.981, 3.212]], "N": [[1.031, 5.471, 8.526], [1.941, 3.655, 9.893], [9.256, 10.334, 9.413], [7.478, 4.688, 0.147], [10.333, 3.791, 4.884], [4.956, 9.19, 8.219]], "O": [[8.243, 3.48, 3.487], [0.115, 0.546, 8.033], [1.9, 1.636, 3.331], [6.341, 2.749, 9.892], [7.725, 9.839, 4.088], [0.505, 5.373, 0.114], [8.029, 8.118, 2.454], [7.444, 1.652, 5.815], [4.35, 3.883, 3.102], [0.77, 2.67, 1.046], [6.578, 10.52, 6.891], [0.796, 8.31, 2.828], [0.181, 1.364, 5.025], [5.623, 2.767, 4.815], [7.019, 10.547, 10.337], [9.657, 7.003, 1.254], [6.542, 2.843, 1.411], [3.333, 3.591, 5.179], [4.032, 6.795, 4.417], [5.047, 4.469, 8.751], [9.301, 2.312, 10.665], [9.555, 1.368, 2.285], [8.837, 10.8, 6.93], [5.731, 8.409, 10.793], [4.101, 6.149, 7.431], [2.554, 1.503, 0.036], [8.896, 1.759, 8.367], [1.485, 6.543, 6.444], [0.013, 0.207, 0.349], [1.826, 7.874, 8.353], [7.611, 6.227, 6.756], [6.567, 9.985, 2.043], [5.755, 7.946, 5.529], [0.867, 10.438, 3.635], [7.514, 8.708, 8.86], [7.18, 3.958, 6.249], [0.308, 7.921, 10.166], [5.027, 6.638, 2.021], [0.236, 2.732, 6.905], [6.079, 5.648, 4.882], [8.488, 5.37, 4.767], [4.753, 2.255, 8.207], [2.336, 6.494, 2.439], [3.528, 8.84, 2.781], [8.807, 3.971, 9.055], [2.164, 1.578, 7.557], [4.186, 10.533, 6.461], [2.182, 9.399, 10.153], [1.117, 8.596, 5.178], [9.104, 6.163, 9.701], [4.548, 10.732, 0.51], [9.245, 9.344, 0.807], [5.891, 6.64, 8.966], [0.781, 6.371, 4.2], [10.115, 7.286, 6.013]], "Si": [[5.903, 9.915, 0.533], [10.303, 1.68, 0.927], [10.342, 6.616, 10.667], [3.821, 7.273, 2.806], [5.941, 8.224, 9.183]]}}, "run_times": ["melt and quench on the learned potential PET-MAD-S 1.6 (with VASP's single points, to correct its pressure), 6 runs (97 to 102 atoms): 3,754 to 4,900 s each on 4 vCPUs (AMD EPYC, Intel Xeon).", "r²SCAN+rVV10 relaxation in VASP, 6 runs (97 to 102 atoms): 274 to 874 s each on 16 vCPUs (AMD EPYC, Intel Xeon).", "r²SCAN response to a field in VASP, 4 runs (97 to 102 atoms): 1,071 to 2,603 s each on 16 vCPUs (AMD EPYC, Intel Xeon).", "r²SCAN+rVV10 force constants in VASP, 4 runs (97 to 102 atoms): 564 to 911 s each on 16 vCPUs (AMD EPYC, Intel Xeon).", "r²SCAN+rVV10 elastic constants in VASP, 6 runs (97 to 102 atoms): 935 to 1,366 s each on 16 vCPUs (AMD EPYC, Intel Xeon).", "HSE06 levels in VASP, 4 runs (97 to 102 atoms): 123 to 292 s each on 16 vCPUs (AMD EPYC, Intel Xeon).", "r²SCAN optical spectrum in VASP, 4 runs (97 to 102 atoms): 552 to 635 s each on 16 vCPUs (AMD EPYC, Intel Xeon).", "r²SCAN response to a field in VASP (again, by damped steps, as the Born charges had missed their sum rule) (102 atoms): 1,475 s on 16 vCPUs (Intel Xeon)."]}